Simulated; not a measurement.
{"formula": "Er3Al5O12", "space_group": "Ia-3d", "property": "relaxed structure and ground state", "method": {"name": "vdW-DF3-opt2", "program": "VASP 6.6.1", "in_general": "The crystal is relaxed with density functional theory in VASP, a plane-wave PAW code, using vdW-DF3-opt2, a nonlocal van der Waals functional, with spin. DFT starts from a learned potential's guess (PET-MAD or PET-OMat) where that lies near the starting structure, and from the starting structure too where the guess goes far. A few collinear magnetic orders are tried wherever a moment survives, and the relaxation keeps the starting symmetry unless such an order lowers it. All this is at 0 K, for perfectly ordered crystals, without zero-point energy, spin–orbit coupling or a Hubbard U. VASP gives the energies, forces and stresses, and our own optimiser moves the atoms and the cell, with the stress corrected for the finite cutoff.", "caveats": ["Holding 4f in the core can leave false steps in formation energy against La and Lu, which keep it in the valence. We haven't measured them in vdW-DF3-opt2. A frozen 4f shell overstates the lanthanides' contraction. In our r²SCAN tests against measured cells, insulators' volumes were typically 2% too large with Pr or Nd and 1 to 2% too small with Dy to Tm, against 0.5% too large with Y, La or Lu.", "Our PAW files hold the 4f electrons of Er in the core, as those of a trivalent ion, so its 4f moments and levels are left out unless a method treats that shell by name."]}, "notes": ["Er is calculated as trivalent, with its 4f electrons held in the core, so their moment and levels are left out.", "Holding 4f in the core can leave false steps in formation energy against La and Lu, which keep it in the valence. We haven't measured them in vdW-DF3-opt2. A frozen 4f shell overstates the lanthanides' contraction. In our r²SCAN tests against measured cells, insulators' volumes were typically 2% too large with Pr or Nd and 1 to 2% too small with Dy to Tm, against 0.5% too large with Y, La or Lu."], "structure": {"cell": {"a": 11.969}, "sites": [["Er", "24c", 0.125, 0, 0.25], ["Al", "16a", 0, 0, 0], ["Al", "24d", 0.375, 0, 0.25], ["O", "96h", 0.0299, 0.0524, 0.6492]], "relaxed_in": "vdW-DF3-opt2", "starting_structure": "a measured one from the Crystallography Open Database", "before_relaxation": {"space_group": "Ia-3d", "cell": {"a": 11.983}, "sites": [["Er", "24c", 0.125, 0, 0.25], ["Al", "16a", 0, 0, 0], ["Al", "24d", 0.375, 0, 0.25], ["O", "96h", 0.0303, 0.051, 0.649]]}}, "values": {"volume_Å3_per_atom": 10.72, "density_g_per_cm3": 6.42, "formation_energy_eV_per_atom": -3.532, "band_gap_eV": 4.72, "least_direct_gap_eV": 4.72, "magnetic_order_without_4f_moments": "none"}, "measured": ["Measured at 295 K: a = 11.983 Å (Dobrzycki et al., Inorganic Chemistry, 2004; COD 4312132). The relaxed volume is 0.3% smaller. In the measured cell, the relaxed fractional coordinates put every atom within 0.02 Å of its measured place."], "notes_on_the_results": {"notes": ["Relaxed Er₃Al₅O₁₂: space group Ia-3d, 80 atoms in the primitive cell, 10.72 Å³ per atom, 6.42 g/cm³", "Neighbours: Er has 8 O (4 at 2.30 and 4 at 2.41 Å). Al1 has 6 O at 1.93 Å [AlO₆ octahedron, angles 86 to 94°]. Al2 has 4 O at 1.77 Å [AlO₄ tetrahedron, angles 100 to 114°]. O has 2 Al at 1.77 and 1.93 Å (129° apart) and 2 Er at 2.30 and 2.41 Å. The shortest Er–Al distance is 2.99 Å, Al–Al 3.35 Å and Er–Er 3.66 Å.", "Formation energy: −3.532 eV per atom, from hcp Er (space group P6_3/mmc), fcc Al (space group Fm-3m) and O₂ molecules.", "Magnetism: no moments survive from a start with parallel spins. Er's 4f moment is left out, since its 4f electrons are held in the core.", "Band gap (vdW-DF3-opt2): 4.72 eV, direct, at Γ."]}, "run_times": {"this_calculation": ["The learned potential PET-OMat, first guess at the structure, which DFT may not use (80 atoms): 11 s on 4 vCPUs (Intel Xeon).", "VASP, vdW-DF3-opt2 single point, 2 runs (80 atoms): 8.8 min (2×2×2 k-mesh, spin-polarised, light settings) and 11 min (3×3×3 k-mesh) on 32 vCPUs.", "The learned potential PET-OMat, finite-difference Hessian to precondition DFT's relaxation (80 atoms): 13 s on 4 vCPUs (AMD EPYC).", "VASP, vdW-DF3-opt2 relaxation (80 atoms, 2×2×2 k-mesh, 5 steps): 16 min on 32 vCPUs (AMD EPYC).", "VASP, vdW-DF3-opt2 single point with band energies (80 atoms, 3×3×3 k-mesh, bands at 10 k-points): 27 min on 32 vCPUs (Intel Xeon).", "Together these used 33 vCPU-hours."]}}